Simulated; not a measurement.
{"formula": "Ag(AsF6)F", "space_group": "Imma", "property": "lattice thermal conductivity", "of": {"temperature_K": 300}, "method": {"name": "the phonons' Boltzmann equation with three-phonon, four-phonon and isotope scattering but none by spins, and wave-like tunnelling between branches, on forces from r²SCAN", "program": "The DFT code, phono3py 4.13 and FourPhonon 1.3, with our own scripts for the force constants", "known_error": "In our tests near 300 K, some in PBEsol, crystals that were too anharmonic for this method or had imaginary modes came out at 0.3 to 4 times the measured value."}, "notes": ["The crystal is taken as perfectly ordered, and any mixing of its elements on one kind of site, as in a solid solution, would usually lower the conductivity, and greatly if their masses differ widely.", "The forces are those of the antiferromagnetic state that was calculated, at 0 K. Heat that the spins carry is left out, and so is their scattering of phonons. That scattering would lower the lattice's part, above all where the spins are disordered. In our test at 300 K, MnF₂, MnO and MnTe, and NiO and Fe₂O₃ with a U, came out at 0.7 to 1.4 times their measured conductivities, but Cr₂O₃ at 3.4 times.", "An element's sites are numbered in the order in which the structure lists them.", "Wavevectors q are in the reciprocal axes of the conventional cell. After ≡ comes the shortest equivalent one.", "The remaining notes are on the crystal's structure and ground state.", "r²SCAN can choose the wrong magnetic order, or give one to a crystal that really has none."], "caution": "Some of these results are doubtful; see the notes after them.", "values": {"conductivity_W_per_m_K": null}, "structure": {"cell": {"a": 7.554, "b": 11.202, "c": 6.528}, "sites": [["Ag", "4c", 0.25, 0.25, 0.25], ["As", "4a", 0, 0, 0], ["F", "4e", 0, 0.25, 0.3576], ["F", "8h", 0, 0.0011, 0.262], ["F", "16j", 0.1646, 0.1112, 0.9983]], "relaxed_in": "r²SCAN", "starting_structure": "a guess, made by putting other elements into another crystal's structure, and relaxing or resizing it with learned potentials"}, "ground_state": {"method": "r²SCAN", "program": "dft", "energy_above_hull_meV_per_atom": 0, "magnetic_order": "antiferromagnetic"}, "notes_on_the_results": {"notes": ["The conductivity isn't settled, since at 300 K the calculated widths of its phonons are on average 35.2% of their frequencies, counting none as over 100%, and we trust this perturbation theory only up to 8%. Without four-phonon scattering, whose calculated rates are unsure once they are so high, the mean width would be 9.1%. The fitted force constants give no imaginary phonon.", "The solution itself came to 1.61 W/(m K), as a mean over directions. That and the figures below may be far off, and count as no values. In our tests, crystals that were too anharmonic mostly came out at 0.4 to 0.9 times their measured conductivities, but CuI at 4 times. The force constants were fitted to the forces in 78 randomly displaced supercells, with Born charges found by perturbation theory with PBEsol+U, on the crystal as relaxed in that, with a U of 5 eV on Ag.", "By direction, the solution came to 1.80 W/(m K) along a, 1.39 along b and 1.64 along c.", "The heat capacity is 2.16 MJ/(m³ K). In displacements as large as classical thermal motion's, the cubic forces are 16% of the harmonic ones. The strongest bonds set that figure, which says little of a loosely held atom. Over all the modes, most of which carry little heat, the phonons' widths are on average 35.2% of their frequencies, and would be 9.1% without four-phonon scattering. Four-phonon collisions make 42% of the scattering of those that carry the heat.", "Half of the heat is carried by phonons below 257 cm⁻¹, and nine tenths below 492, in a spectrum that reaches 769 and whose widest gap runs from 691 to 744. Half is carried by free paths of over 0.76 nm, in modes that hold 3.9% of the heat capacity. Half is carried by phonons that are faster than 2.3 km/s, and half by those that live longer than 0.26 ps. These medians follow whichever modes still carry the heat, so more scattering can raise them.", "By frequency, in steps of 100 cm⁻¹ from zero, the shares of the heat are 16, 18, 31, 11, 17 and 4%, with 3% above 600. By branch, counted from the lowest at each wavevector, the first 6 carry 5, 1, 1, 0, 0 and 0%, and the other 48 together 92%.", "These are the 8 modes with the largest shares of the heat on this mesh of 350 wavevectors, each with its number of equivalent wavevectors, its frequency, speed and lifetime, and their joint share: branch 41 at q = (1/5, 3/5, 1/7), ×8, 461 cm⁻¹, 3.4 km/s, 0.70 ps, 1.3%; branch 1 at q = (0, 1/5, 1/7), ×4, 9 cm⁻¹, 1.5 km/s, 3.4 ps, 1.3%; branch 41 at q = (1/5, 2/5, 1/7), ×8, 462 cm⁻¹, 3.3 km/s, 0.57 ps, 1.0%; branch 41 at q = (1/5, 1/5, 4/7), ×8, 460 cm⁻¹, 3.3 km/s, 0.50 ps, 0.9%; branch 41 at q = (1/5, 3/5, 2/7), ×8, 460 cm⁻¹, 3.3 km/s, 0.45 ps, 0.8%; branch 25 at q = (3/5, 1/5, 2/7), ×8, 257 cm⁻¹, 3.6 km/s, 0.29 ps, 0.8%; branch 25 at q = (2/5, 1/5, 4/7), ×8, 257 cm⁻¹, 3.6 km/s, 0.29 ps, 0.8%; branch 25 at q = (2/5, 3/5, 1/7), ×8, 257 cm⁻¹, 3.6 km/s, 0.29 ps, 0.8%. The modes nearest Γ also stand for the longer waves that the mesh misses, so their shares, and those of the lowest frequencies, depend on the mesh. The four-phonon rates are sampled at random, so the lifetime and share of a mode that is scattered mostly that way can be far off.", "It would be 26% higher without four-phonon scattering, the same with one isotope of each element, and 2% lower by relaxation times, which treat every collision as resisting the flow. Tunnelling between modes gives 88% of it, or 1.4 W/(m K), which is left out of the shares of the heat above. In grains of 100 nm, whose walls scatter every phonon, it is 1.61 W/(m K), or 100% as much. That includes 1.4 W/(m K) of tunnelling, which was calculated again with the walls' scattering added to the modes' widths. Of the heat in those grains, tunnelling aside, half is carried below 257 cm⁻¹ and nine tenths below 492, and the lowest three branches carry 7%. With tunnelling, the conductivity within such a grain is 1.80 W/(m K) along a, 1.39 along b and 1.64 along c. Tunnelling isn't calculated again for the mean values without four-phonon scattering and with one isotope of each element, but is held at 1.4 W/(m K).", "By the fitted force constants, the lowest optical mode at Γ is 25 cm⁻¹, with 48% of its kinetic energy on F (31% on F3 and 17% on F2), 33% on As and 19% on Ag; and the lowest mode of the waves that double the cell, at q = (1/2, 0, 1/2), is 12 cm⁻¹, with 56% of its kinetic energy on F (34% on F3 and 18% on F2), 33% on As and 11% on Ag. Under 40 cm⁻¹ the fit can be off by tens of cm⁻¹, and can hide a weak instability. A mode can be low because its atoms are heavy, so these shares needn't show which atom is held most loosely.", "At 300 K its phonons are strongly damped. Heat then also shifts their frequencies, which is left out, and can change the value by a third or more.", "Its harmonic spectrum, by frozen waves, leaves it unsettled whether any mode is imaginary. The lowest came out at 4i cm⁻¹ at the zone-boundary point q = (0, 0, 1) ≡ (0, 1, 0).", "The remaining notes are on the crystal's structure and ground state.", "Without a U, the gap in r²SCAN of a compound with moments on an open d shell can be several times too narrow."]}, "run_times": {"this_property": ["Drawing of randomly displaced supercells: 2 s on 4 vCPUs (AMD EPYC).", "r²SCAN single point, 82 runs (spin-polarised): from 15 s (54 atoms, 9 k-points) to 1.9 min (90 atoms, 9 k-points) on 16 vCPUs, summing to 45 min.", "PBEsol+U single point, 4 runs (18 atoms, spin-polarised): from 8 s to 11 s (both of those: 16 k-points, light settings) on 4 vCPUs (AMD EPYC), summing to 41 s.", "PBEsol+U single point (18 atoms, 128 k-points, spin-polarised): 13 s on 16 vCPUs (AMD EPYC).", "PBEsol+U search for the lowest filling of the orbitals, 2 runs (18 atoms, spin-polarised, light settings): 9 s (2×2×2 k-mesh) and 11 s (16 k-points) on 4 vCPUs (AMD EPYC).", "PBEsol+U relaxation, 2 runs (18 atoms, spin-polarised): 11 s (45 k-points, 2 steps) and 15 s (32 k-points, 9 steps) on 16 vCPUs (AMD EPYC).", "PBEsol+U single point with band energies, 3 runs (18 atoms, 128 k-points, spin-polarised): from 15 s (bands at 17 k-points) to 23 s (bands at 97 k-points) on 16 vCPUs (AMD EPYC), summing to 58 s.", "PBEsol+U DFPT permittivity and Born charges with their ground state (18 atoms, 48 k-points, further k-points of its own for the field's response, spin-polarised): 96 s on 16 vCPUs (AMD EPYC).", "phono3py and FourPhonon, phonon Boltzmann transport with three-phonon scattering and randomly sampled four-phonon processes, after a fit of force constants to given forces (18 atoms, 350 three-phonon q-points): 3.2 min on 16 vCPUs (AMD EPYC).", "Together these used 14 vCPU-hours."]}}